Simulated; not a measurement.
{"formula": "Tb2Cu(SO4)2(TeO3)2", "space_group": "P-1", "property": "magnetic ground state among collinear orders", "method": {"name": "r²SCAN+U (U = 3 eV on Cu)", "program": "our DFT code", "known_error": "It can choose the wrong order, or give one to a crystal that really has none, and on three antiferromagnets of divalent Cu in our tests, r²SCAN with a U made the strongest coupling 1.3 to 1.9 times the measured one. Its competing phases and elements may have used one too. Put on one zero, their energies agreed within 0.13 meV per atom in nine of ten, but about one magnetic run in fifty ended in another state."}, "notes": ["The moments are spins alone, and a site's is that within a sphere whose radius is about 0.4 of its atom's shortest bond.", "A label such as O4 counts that element's sites, in the structure's order.", "The values with spin–orbit coupling rest on a further run, with no atom moved and the spins started along c. All the others leave it out. That run, and the one without it on the same k-points, are VASP's in r²SCAN+U, since our DFT code can't add it with our PAW files that hold 4f electrons in the core. VASP's hold them there too.", "Tb is calculated as trivalent, with its 4f electrons held in the core, so their moment and levels are left out. Its PAW file is pslibrary's, regenerated with an added f projector that was set by agreement with VASP.", "Tb's filled 4f level can really lie above the anions' bands, and narrow the gap greatly.", "VASP's runs for spin–orbit coupling didn't start from the ground state's filling of the orbitals, and with a U they may have ended in others.", "In our tests on ten oxides and oxychlorides of divalent Cu, the gap in r²SCAN with a U missed measured ones by 0.4 eV on average, and was from 1.0 too narrow to 0.4 too wide.", "The ground state's values with spin–orbit coupling are our DFT code's without it, plus the changes that VASP finds in r²SCAN+U, since our DFT code can't add it with our PAW files that hold 4f electrons in the core."], "caution": "Some of these results are doubtful; see the notes after them.", "structure": {"cell": {"a": 5.177, "b": 7.854, "c": 8.139, "alpha": 62.49, "beta": 74.06, "gamma": 85.32}, "sites": [["Tb", "2i", 0.0674, 0.2501, 0.5203], ["Cu", "1a", 0, 0, 0], ["Te", "2i", 0.4914, 0.7283, 0.153], ["S", "2i", 0.2551, 0.7464, 0.7513], ["O", "2i", 0.1392, 0.7461, 0.9364], ["O", "2i", 0.1456, 0.584, 0.7411], ["O", "2i", 0.177, 0.9206, 0.5934], ["O", "2i", 0.2521, 0.9275, 0.1568], ["O", "2i", 0.2548, 0.5599, 0.3883], ["O", "2i", 0.2723, 0.1869, 0.7565], ["O", "2i", 0.45, 0.2603, 0.2853]], "relaxed_in": "r²SCAN+U (U = 3 eV on Cu)", "starting_structure": "a measured one from the Crystallography Open Database"}, "values": {"magnetic_order_without_4f_moments": "antiferromagnetic", "kind_of_order_is_decided_in_this_method": true, "net_moment_without_4f_moments_μB_per_formula_unit": 0.0, "site_moments_without_4f_moments_μB": {"Cu": [0.72, -0.72], "O4": [0.06, -0.06], "O6": [0.05, -0.05]}, "with_spin_orbit": {"sizes_of_spin_moments_without_4f_moments_μB": {"Cu": 0.75}}, "without_it_on_the_same_k_points": {"sizes_of_spin_moments_without_4f_moments_μB": {"Cu": 0.75}}, "list_of_orders": [{"order": "the ground state's order (spins opposed in all of the Cu–Cu pairs at 5.18 Å, none at 7.85 Å and none at 8.14 Å)", "energy_meV_per_magnetic_atom": -1.8}, {"order": "spins opposed in all of the Cu–Cu pairs at 5.18 Å, all at 7.85 Å and all at 8.14 Å", "energy_meV_per_magnetic_atom": -1.8}, {"order": "spins opposed in all of the Cu–Cu pairs at 5.18 Å, all at 7.85 Å and none at 8.14 Å", "energy_meV_per_magnetic_atom": -1.8}, {"order": "spins opposed in all of the Cu–Cu pairs at 5.18 Å, none at 7.85 Å and all at 8.14 Å", "energy_meV_per_magnetic_atom": -1.8}, {"order": "parallel spins", "energy_meV_per_magnetic_atom": 0}]}, "ground_state": {"method": "r²SCAN+U", "program": "our DFT code", "energy_above_hull_meV_per_atom": 0}, "notes_on_the_results": {"notes": ["By their coarse meshes of k-points, the list's energies can be several meV off.", "Spins are opposed in all of the Cu–Cu pairs at 5.18 Å. The spins form alternating (100) layers, 5.0 Å apart.", "This is the lowest state found from nine collinear starts. The list's distances and energies, per Cu, are from rougher runs with fewer k-points, on the structure relaxed from parallel spins. With the full k-points, and relaxed only where that promised a gain, this state lies 1.8 meV per Cu below parallel spins. Relaxing this order promised next to no gain, so its structure is the one to which the parallel start relaxed. The list leaves out further states, from 0.0 up.", "The electrons with a U may settle in several states, and this is the lowest that a search found in this cell."]}}